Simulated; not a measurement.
{"formula": "Hf3Zr2In", "space_group": "Cmmm", "property": "Bader charges", "method": {"name": "r²SCAN, with Bader's analysis of the density", "program": "our DFT code", "known_error": "In our tests on over 100 crystals, our DFT code's and VASP's mean charges of an element differed by 0.01 e in the median, and by about 0.3 e at most, in perchlorates, where our DFT code's match a calculation with all the electrons."}, "notes": ["Sites are numbered by element in the order of the structure's list, and are given only where an element's atoms differ by 0.05 e or more.", "A Bader charge is not an oxidation state: in a salt it's usually smaller, and in an alloy it also counts how the atoms share the space.", "Our own script averages the atoms' charges, and gives any maximum of the density on a bond between two like atoms of a non-metal or metalloid to those atoms.", "Electrons between the atoms, as in an electride, count as an atom's unless the density has a maximum there.", "The values leave out spin–orbit coupling."], "structure": {"cell": {"a": 4.441, "b": 13.658, "c": 4.41}, "sites": [["Hf", "2a", 0, 0, 0], ["Hf", "4i", 0, 0.3333, 0], ["Zr", "4j", 0, 0.1663, 0.5], ["In", "2c", 0.5, 0, 0.5]], "relaxed_in": "r²SCAN", "starting_structure": "a calculated one from the Alexandria database"}, "values": {"mean_charges_e": {"Hf": 0.12, "Zr": 0.51, "In": -1.36}, "charges_of_unlike_sites_e": {"Hf1": 0.2, "Hf2": 0.07}, "mean_basin_volumes_Å3": {"Hf": 22.3, "Zr": 19.7, "In": 27.5}}, "ground_state": {"method": "r²SCAN", "program": "our DFT code", "energy_above_hull_meV_per_atom": 59, "magnetic_order": "none"}, "run_times": {"this_property": ["Our DFT code, r²SCAN single point with Bader charges (6 atoms, 648 k-points): 36 s on 4 vCPUs (AMD EPYC)."]}}